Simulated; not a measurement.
{"formula": "K3LiP2O7", "space_group": "C222_1", "property": "surface energy and band edges", "of": {"face": "(0 0 1)", "termination": "half a plane of K, with O at 0.88 Å beneath it as cut"}, "method": {"name": "r²SCAN on a slab, with HSE06 for the band edges that are marked so", "program": "dft", "known_error": "In our tests on ten faces, ionisation energies were on average 0.4 eV off in HSE06 and 0.8 in r²SCAN, and up to 1.1 and 1.7 too low (MgO), and seven faces' affinities 0.3 and 0.4 eV off on average, and up to 0.9 and 1.2; the surface energy is untested."}, "notes": ["The cut leaves half of one plane on each side, and a face that ends in a whole plane can have very different values.", "The cut breaks 21.3 K–O (2.67 to 3.27 Å) bonds per nm², for the two new faces together.", "The slab is bare and stoichiometric. A learned potential (PET-OMat) chose its cut and starting positions, from which r²SCAN relaxed it, with its middle held. A reconstruction may have been missed.", "The remaining notes are on the crystal's structure and ground state.", "The gap in r²SCAN is typically 20 to 30% too narrow, by our tests."], "structure": {"cell": {"a": 6.051, "b": 9.304, "c": 13.319}, "sites": [["K", "4a", 0.1345, 0, 0], ["K", "8c", 0.1201, 0.3437, 0.1234], ["Li", "4b", 0, 0.9892, 0.25], ["P", "8c", 0.134, 0.3078, 0.8447], ["O", "4b", 0, 0.6223, 0.25], ["O", "8c", 0.0192, 0.3235, 0.5659], ["O", "8c", 0.1577, 0.1001, 0.3523], ["O", "8c", 0.1865, 0.1521, 0.8187]], "relaxed_in": "r²SCAN", "starting_structure": "a calculated one from the Materials Project", "slab": {"atoms": 104, "thickness_A": 26.6, "surface_cell": {"a": 6.05, "b": 9.3, "gamma": 90.0}}}, "values": {"surface_energy_J_per_m2": 0.4, "ionisation_energy_eV": 5.13, "electron_affinity_eV": -0.66, "ionisation_energy_hse06_eV": 5.96, "electron_affinity_hse06_eV": -0.92, "tensile_surface_stress_averaged_over_directions_N_per_m": 0.0, "outer_atoms_move_out_from_slab_middle_A": {"K": -0.29}}, "ground_state": {"method": "r²SCAN", "program": "dft", "energy_above_hull_meV_per_atom": 0, "magnetic_order": "none"}, "notes_on_the_results": {"notes": ["The slab's lowest empty level lies 0.9 eV below the crystal's conduction band. It isn't counted as a state of the face, since it is bound by under 0.7 eV, if at all, and so probably spreads into the vacuum."]}, "run_times": {"this_property": ["The learned potential PET-OMat, first guess at the structure, which DFT may not use (26 atoms): 11 s on 4 vCPUs (AMD EPYC).", "The learned potential PET-OMat, screening and relaxations of candidate slabs, 4 runs: from 2.6 min (at most 128 atoms, 1 face) to 17 min (at most 128 atoms, 13 faces) on 16 vCPUs, summing to 28 min.", "r²SCAN relaxation in a fixed cell, 6 runs (6 k-points, cell with vacuum): from 33 s (52 atoms, 7 steps) to 2.1 min (130 atoms, 9 steps) on 16 vCPUs, summing to 7.1 min.", "r²SCAN single point, 9 runs: from 14 s (78 atoms, 2 k-points, cell with vacuum) to 1.7 min (130 atoms, 8 k-points, cell with vacuum) on 16 vCPUs, summing to 6.2 min.", "r²SCAN single point, 3 runs: from 23 s (26 atoms, 40 k-points) to 75 s (26 atoms, 48 k-points) on 4 vCPUs, summing to 2.4 min.", "r²SCAN single point with band energies, 3 runs (cell with vacuum): from 1.7 min (104 atoms, 12 k-points, bands at 14 k-points) to 2.5 min (130 atoms, 8 k-points, bands at 14 k-points) on 16 vCPUs (AMD EPYC), summing to 6.3 min.", "r²SCAN single point with band energies, 2 runs (26 atoms, bands at 1 k-point): 19 s (18 k-points) and 22 s (32 k-points) on 4 vCPUs (Intel Xeon).", "HSE06 single point with band energies (26 atoms, 18 k-points, bands at 1 k-point): 18 s on 16 vCPUs (AMD EPYC).", "HSE06 single point, 3 runs (cell with vacuum): from 48 s (78 atoms, 2 k-points) to 88 s (78 atoms, 3 k-points) on 16 vCPUs, summing to 3.3 min.", "Together these used 14 vCPU-hours.", "These runs were for 3 cuts of its faces together."]}}